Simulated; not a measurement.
{"formula": "Tl3ScF6", "space_group": "Fm-3m", "property": "Seebeck coefficient against doping and temperature", "of": {"carriers": "electrons"}, "method": {"name": "Boltzmann equation at a constant relaxation time, on r²SCAN's bands with spin–orbit coupling", "program": "The DFT code and BoltzTraP2 26.3.1", "known_error": "In our only tests with gaps over 1 eV in r²SCAN, on three oxides and TiCoSb, whose gaps reach 2.2 eV, it fell short of all 14 measured coefficients, typically by a third."}, "notes": ["BoltzTraP2 interpolated the bands from 60 k-points that symmetry leaves distinct, and misses further points near the edges by about 1 meV.", "Each mass is that of one parabolic band with as many electrons and the same conductivity or Seebeck coefficient.", "While one sign of carrier conducts, the coefficient depends on how the relaxation time changes with energy, and not on its length. The second set of values has scattering in proportion to the density of states, which in doped crystals missed measurements by more, nearly always falling short, and sometimes had the wrong sign.", "The highest power factor is sought among the dopings of 10¹⁷ to 10²¹ per cm³ that give the coefficient the carriers' own sign, and leave the Fermi level within 0.5 eV of the gap.", "Doping only moves the Fermi level in the static crystal's bands, which is crude at 10²¹ per cm³. Phonon drag and polarons are left out, and whether the crystal can be so doped or so heated isn't calculated.", "The remaining notes are on the crystal's structure and ground state.", "The gap of a halide in r²SCAN is typically 25 to 35% too narrow, by our tests.", "With spin–orbit coupling a gap in r²SCAN is usually too narrow, so it needn't be nearer the real one than the gap without."], "caution": "The crystal's structure or ground state is in some doubt; see the notes after the results.", "structure": {"cell": {"a": 9.208}, "sites": [["Tl", "4a", 0, 0, 0], ["Tl", "8c", 0.25, 0.25, 0.25], ["Sc", "4b", 0.5, 0.5, 0.5], ["F", "24e", 0.282, 0, 0]], "relaxed_in": "r²SCAN", "starting_structure": "a calculated one from the Materials Cloud three-dimensional crystals database, as copied in the data set Massive Atomic Diversity"}, "values": {"net_doping_per_cm3": [1e+18, 1e+19, 1e+20, 1e+21], "seebeck_coefficient_microvolt_per_K": {"300 K": [-609, -411, -220, -67], "600 K": [-691, -493, -296, -112], "900 K": [-729, -531, -333, -138]}, "seebeck_coefficient_with_scattering_by_density_of_states_microvolt_per_K": {"300 K": [-549, -352, -165, -25], "600 K": [-638, -440, -244, -73], "900 K": [-687, -489, -292, -108]}, "conductivity_over_relaxation_time_1e18_per_ohm_m_s": {"300 K": [0.034, 0.34, 3.3, 25], "600 K": [0.026, 0.26, 2.6, 21], "900 K": [0.021, 0.21, 2.0, 17]}, "fermi_level_above_the_conduction_band_bottom_eV": {"300 K": [-0.12, -0.06, 0.01, 0.12], "600 K": [-0.3, -0.18, -0.06, 0.1], "900 K": [-0.5, -0.33, -0.14, 0.07]}, "conductivity_mass_in_electron_masses": {"300 K": [0.83, 0.84, 0.86, 1.1], "600 K": [1.1, 1.1, 1.1, 1.4], "900 K": [1.4, 1.4, 1.4, 1.7]}, "seebeck_mass_in_electron_masses": {"300 K": [2.5, 2.5, 2.5, 2.3], "600 K": [2.3, 2.3, 2.3, 2.1], "900 K": [2.1, 2.1, 2.0, 1.8]}, "highest_power_factor_over_relaxation_time_1e10_W_per_m_K2_s": {"300 K": 18, "600 K": 32, "900 K": 36}, "doping_at_that_power_factor_per_cm3": {"300 K": 3e+20, "600 K": 4e+20, "900 K": 5e+20}, "seebeck_coefficient_at_that_power_factor_microvolt_per_K": {"300 K": -151, "600 K": -177, "900 K": -190}, "gap_of_these_bands_eV": 3.03}, "ground_state": {"method": "r²SCAN", "program": "dft", "energy_above_hull_meV_per_atom": 51, "magnetic_order": "none"}, "notes_on_the_results": {"notes": ["The bands have a gap of 3.03 eV, against a gap of 3.32 eV without spin–orbit coupling.", "Within 0.3 eV of their bottom, the conduction bands have minima at W (6 valleys). Valleys with a barrier of under 15 meV between them count as one.", "The remaining notes are on the crystal's structure and ground state.", "The crystal lies 51 meV per atom above another structure of this formula, one from our own calculations in space group C2/c."]}, "run_times": {"this_property": ["r²SCAN+SOC single point with band energies, 2 runs (10 atoms, 4×4×4 k-mesh): 6 s (bands at 16 k-points) and 40 s (bands at 81 k-points) on 16 vCPUs (Intel Xeon).", "r²SCAN+SOC single point with band energies (10 atoms, 4×4×4 k-mesh, bands at 3 k-points): 11 s on 4 vCPUs (Intel Xeon).", "BoltzTraP2, band interpolation and Boltzmann transport (10 atoms, 4 bands, 60 irreducible k-points): 4 s on 4 vCPUs (Intel Xeon).", "BoltzTraP2, band interpolation and search for valleys (10 atoms, 4 bands, 60 irreducible k-points): 2 s on 4 vCPUs (Intel Xeon).", "Together these used 13 vCPU-minutes."]}}